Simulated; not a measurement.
{"step": "Al(C2H5)Br2* → AlBr2* + C2H5*", "face": "Al₃Ta(110)", "about": "Part of a network of reactions for the thermal atomic layer deposition of Al3Ta on itself. The slab was cut from the crystal at rev-vdW-DF2's lattice (a = 3.846, c = 8.550 Å), and is 8.1 Å thick, with its lowest 57% of atoms held and Al outermost. In rev-vdW-DF2 it had the lowest surface energy of 23 endings of 9 low-index faces that aren't polar, each in its smallest cell, at chemical potentials midway between those of the film's equilibria with its two neighbouring solids. In rev-vdW-DF2's tests of this slab with Cl, CO and an adatom, a finer k-mesh than the energies' moved an energy of adsorption by up to 0.01 eV (0.7%), a wider cell (where the site was the same) by 0.01 eV (0.6%), and more held layers by 0.04 eV (2.3%), where the percentages are of those energies' mean size.", "method": "Plane-wave PAW DFT in our DFT code. rev-vdW-DF2 made the structures and vibrations, from starts that learned potentials proposed, and r²SCAN+rVV10, optB88-vdW and RPBE are single points on those structures. optB88-vdW is close kin to rev-vdW-DF2, so their agreement shows little, and RPBE has no dispersion, so it binds large fragments too weakly. A star marks what is adsorbed. Each fragment is alone in its cell on a clean face, where a film that grows is crowded and rough. Energies are electronic, with no zero-point energy unless they say so. The slab is Al66Ta18, with its lowest 48 atoms held, in a cell of 1.40 nm² by 27.5 Å, with a dipole correction. Its k-mesh is 2×2 shifted for structures and 3×3 for energies, which are extrapolated from a Gaussian smearing of 0.2 eV. Each energy had a search for lower electronic states. rev-vdW-DF2's also tested for a magnet, and the other methods have spin only where it found one. Wavenumbers are with the slab held still, so by the reduced mass the stretch of a bond to one of its atoms is too low, by up to about half where that atom is much the lighter. Reactants and products are each at their lowest found, and apart, from runs that aren't among those timed here. Free molecules and solids were relaxed in rev-vdW-DF2 too, in cells and meshes of their own, and each method has one cutoff for them and the slab. Atoms count as bonded within 1.22 times the sum of their covalent radii plus 0.1 Å, and hollows of different stacking aren't told apart.", "search": "The learned potential PET-MAD began 18 scans and 40 guesses with the bonds half made, and refined the lowest, which it also tried at 24 other places. Another learned potential climbed from 32 copies of the lowest tops. DFT tried 4 of the lowest paths, and a lower one may exist. Moves between sites and conformers are taken to be faster than the step. One calculator jumped between all these structures, which is the likely cause of any warning on its trajectory's energy.", "known_errors": ["Against 15 barriers of small molecules on Ru, Rh, Ir and NiAl, derived from measurements (three are those of functionals that match molecular beams, one of them RPBE), the mean absolute error was 0.41 eV (46% of the mean size) in rev-vdW-DF2, 0.50 (55%) in r²SCAN+rVV10, 0.35 (39%) in optB88-vdW and 0.16 (18%) in RPBE. On average rev-vdW-DF2 put the 7 from the gas 0.56 eV (77%) too low, the 5 splittings on the surface 0.29 eV (31%) too low and the 3 recombinations 0.28 eV (22%) too high. In rev-vdW-DF2, 29 differences between them of over 0.2 eV (0.87 on average) were 58% off, and 86% had the right sign. So rev-vdW-DF2 missed our pass mark (0.2 eV and 25%, with differences under 50% off and 85% right in sign). RPBE met it. Trends between faces are barely tested. No measured case had a halogen, a precursor or a large ligand, or was on Mo or a silicide.", "In all 26 whole reactions that were checked against tabulated enthalpies (of metal halides, carbonyls and RuO₄), all four methods put the way from the gaseous precursor to the film too far uphill, by a mean 1.6 to 1.9 eV a molecule (47% to 57% of the mean size). Their spread doesn't show this error, and how it's shared among the steps is unknown.", "A random 162 steps were searched again on PET-MAD alone, about three times as hard and from another seed. In rev-vdW-DF2 its top was over 0.1 eV lower (about 14% of a typical barrier) in 24, and that much higher in 11. Only 10 of the lower ones were converged saddles that lead to the products, and those were at most 0.5 eV lower.", "As a test of the program alone, VASP made r²SCAN+rVV10 single points on the same structures for 1099 steps of smaller fragments without spin. Its barriers differed from our DFT code's by a mean 0.004 eV (0.6% of their mean size), and by at most 0.03."], "outcome": "The top is a saddle that was converged on DFT's forces, with a negative curvature along its mode. DFT relaxations from its two sides gave the structures before and after it. Those could stop at 0.05 eV/Å, so either may be a shelf and no true minimum. The saddle's mode hardly changes the reacting Al–C distance, so it's mainly another motion, such as a turn, a slide or an approach to the slab.", "top_above_the_reactants_eV": {"rev-vdW-DF2": 0.6, "r²SCAN+rVV10": 0.68, "optB88-vdW": 0.61, "RPBE": 0.7, "range": "0.10 eV, 15% of their mean size (0.08 eV without RPBE)"}, "top_above_the_free_molecule_eV": {"rev-vdW-DF2": -1.55, "r²SCAN+rVV10": -1.6, "optB88-vdW": -1.53, "RPBE": -0.47, "range": "1.13 eV, 88% of their mean size (0.07 eV without RPBE)", "signs": "agree"}, "reaction_energy_eV": {"rev-vdW-DF2": 0.53, "r²SCAN+rVV10": 0.62, "optB88-vdW": 0.53, "RPBE": 0.44, "range": "0.18 eV, 34% of their mean size (0.09 eV without RPBE)", "signs": "agree"}, "rates": {"about": "By transition-state theory, at kT/h over the highest in free energy of the top and the two sides, with no tunnelling, diffusion or count of equivalent paths. Where two fragments meet, a constant is per site, and is to be multiplied by both coverages. The adsorbate's atoms vibrate harmonically on a rigid slab, with imaginary modes and those under 50 cm⁻¹ raised to that, which understates the entropy of what is loosely bound.", "°C": [200, 300, 400], "forward": {"rev-vdW-DF2_zero_point_change_to_the_top_eV": -0.01, "rev-vdW-DF2_prefactor_over_the_top_at_300_°C_per_s": "1.1e+12", "log10_rate_constant_per_s": {"rev-vdW-DF2": [5.8, 6.9, 7.6], "r²SCAN+rVV10": [4.9, 6.2, 7.0], "optB88-vdW": [5.7, 6.8, 7.6], "RPBE": [4.7, 6.0, 6.9], "range": [1.1, 0.9, 0.7], "range_without_RPBE": [0.9, 0.7, 0.6]}}, "backward": {"rev-vdW-DF2_zero_point_change_to_the_top_eV": 0.0, "rev-vdW-DF2_prefactor_over_the_top_at_300_°C_per_s": "4.3e+11", "log10_rate_constant_per_s": {"rev-vdW-DF2": [10.8, 10.9, 11.0], "r²SCAN+rVV10": [10.9, 11.1, 11.1], "optB88-vdW": [10.7, 10.9, 11.0], "RPBE": [8.8, 9.3, 9.7], "range": [2.1, 1.8, 1.4], "range_without_RPBE": [0.2, 0.2, 0.1]}}, "from_the_gas": {"about": "Of an ideal gas that is trapped at every collision, and then either leaves or takes this step, on 15 sites a nm².", "collisions_per_site_and_s_at_10_Pa": [5500.0, 5000.0, 4600.0], "log10_chance_per_collision": {"rev-vdW-DF2": [0.0, 0.0, 0.0], "r²SCAN+rVV10": [0.0, 0.0, 0.0], "optB88-vdW": [0.0, 0.0, 0.0], "RPBE": [-1.3, -2.0, -2.5], "range": [1.3, 2.0, 2.5], "range_without_RPBE": [0.0, 0.0, 0.0]}}}, "in_rev-vdW-DF2": {"apart": {"Al(C2H5)Br2*": "Al to 4 Al and 1 Ta; Br to 1 Al (×2)", "AlBr2*": "Al to 4 Al and 1 Ta; Br to 1 Al (×2)", "C2H5*": "C to 1 Al"}, "along_the_path": {"before": {"eV_against_the_top_on_the_structures_mesh": -0.3, "parting_Al1–C4_Å": 2.22, "bonded": "Al to 3 Al and 1 Ta; Br to 1 Al (×2); C to 1 Al"}, "top": {"eV_against_the_top_on_the_structures_mesh": 0.0, "parting_Al1–C4_Å": 3.33, "bonded": "Al to 4 Al and 1 Ta; Br to 1 Al (×2); C to 1 Al"}, "after": {"eV_against_the_top_on_the_structures_mesh": -0.01, "parting_Al1–C4_Å": 3.28, "bonded": "Al to 4 Al and 1 Ta; Br to 1 Al (×2); C to 1 Al"}}, "at_the_top": {"bonds_to_the_slab_Å": {"Al1–Ta(s)": [2.61], "Al1–Al(s)": [2.78, 2.85, 3.09, 3.12], "Br2–Al(s)": [2.98], "Br3–Al(s)": [2.84], "C4–Al(s)": [2.03]}, "own_bonds_Å": {"Al1–Br2": 2.42, "Al1–Br3": 2.39, "C4–C7": 1.53}, "bader_charge_e": -1.14, "bader_charges_e": {"Al1": 1.12, "Br2": -0.76, "Br3": -0.77, "C4": -0.63, "C7": 0.03}, "work_function_eV": {"clean": 4.01, "with_it": 4.24}, "d_band_centre_of_the_bonded_atoms_when_clean_eV": 0.47, "largest_move_of_a_slab_atom_Å": 0.31, "wavenumbers_cm-1": "16i 30 43 68 72 89 95 115 157 166 195 220 328 355 426 599 873 919 980 1137 1199 1366 1401 1404 1442 2851 2916 2925 2958 2972", "structure_Å": "Al1 0.00 0.00 1.39; Br2 0.09 2.01 2.75; Br3 -1.37 -1.45 2.71; C4 1.99 -2.51 2.31; H5 2.73 -3.32 2.39; H6 1.06 -2.90 2.76; C7 2.48 -1.28 3.07; H8 1.76 -0.44 3.04; H9 2.65 -1.48 4.14; H10 3.42 -0.88 2.65; Ta(s) 0.36 -0.07 -1.19; Al(s) 1.78 -2.31 0.29; Al(s) -1.03 2.16 -0.01; Al(s) -1.03 -2.27 0.01; Al(s) 1.78 2.09 -0.04"}}, "notes": ["No barrier was sought between the gas and its adsorbed state."], "run_times": ["a search for a fragment's poses with the learned potential PET-MAD (94 atoms): 696 s on 16 vCPUs (Intel Xeon).", "a search for a step's saddles with the learned potential PET-MAD (94 atoms): 1,449 s on 16 vCPUs (AMD EPYC).", "rev-vdW-DF2 search for a saddle and its ends in our DFT code, with the learned potential PET-MAD choosing the steps, 2 runs (94 atoms): 771 to 1,602 s each on 16 vCPUs (AMD EPYC, Intel Xeon).", "rev-vdW-DF2 relaxation of a slab in our DFT code (84 atoms): 35 s on 16 vCPUs (AMD EPYC).", "rev-vdW-DF2 single point on a slab in our DFT code, with a search for lower electronic states, 3 runs (84 to 94 atoms): 17 to 296 s each on 16 vCPUs (AMD EPYC).", "r²SCAN+rVV10 single point on a slab in our DFT code, with a search for lower electronic states, 2 runs (84 to 94 atoms): 101 to 352 s each on 16 vCPUs (AMD EPYC, Intel Xeon).", "optB88-vdW single point on a slab in our DFT code, with a search for lower electronic states, 2 runs (84 to 94 atoms): 38 to 84 s each on 16 vCPUs (AMD EPYC).", "RPBE single point on a slab in our DFT code, with a search for lower electronic states, 2 runs (84 to 94 atoms): 43 to 159 s each on 16 vCPUs (AMD EPYC, Intel Xeon).", "searches for saddles and their ends with a learned potential, and not DFT (94 atoms): 57 s on one shared H100.", "rev-vdW-DF2 force constants of an adsorbate by finite differences in our DFT code, 2 runs (94 atoms): 616 to 800 s each on 16 vCPUs (Intel Xeon)."]}